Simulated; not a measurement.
{"formula": "Bi2ZnZrO6", "space_group": "R3", "property": "point defect", "of": {"defect": "Al on Zn's site"}, "method": {"name": "r²SCAN supercell at one k-point, searched from several starting structures in PBEsol, relaxed in VASP, given its energies by single points in our DFT code, corrected for its size, and set against HSE06's band edges", "program": "VASP 6.6.1 for the supercells' structures, with our DFT code for their energies, our DFT code for the band edges and the permittivity, and pydefect 0.10.1 for the correction", "known_error": "Twenty donors' levels were 0.15 eV from measured ones on average, but the seven deeper than 0.1 eV were 0.4 off and the worst 1.4; formation energies were 0.5 eV off for Schottky and Frenkel pairs, nearly all in halides, and a like calculation of neutral oxygen vacancies was 0.8 eV off. All those tests but the oxygen vacancies' had VASP's energies for the supercells, and not our DFT code's. The cells weren't relaxed again in our DFT code, which would usually change the energies only slightly. A capture's relaxation and emission peak are more sensitive to that."}, "notes": ["Charges from +1 to −1 were calculated, in a supercell of 60 atoms whose images lie 10.0 Å apart. There, at one mean-value k-point, away from Γ, VASP relaxed eleven defect structures with PBEsol, and then, with r²SCAN, the best at each charge that the defect held. A relaxation stops, often at its first step in the second functional, once it is predicted to gain under 4 meV more in the first or 8 meV in the second, and that gain is counted. One that runs out of steps may have up to 50 meV left. The size correction (after Kumagai and Oba) uses a static permittivity of 26 to 39 by axis.", "The remaining notes are on the crystal's structure and ground state.", "With spin–orbit coupling a gap in r²SCAN is usually too narrow, so it needn't be nearer the real one than the gap without."], "caution": "Some of these results are doubtful; see the notes after them.", "structure": {"cell": {"a": 5.761, "c": 14.417}, "sites": [["Bi", "3a", 0, 0, 0], ["Bi", "3a", 0, 0, 0.4999], ["Zn", "3a", 0, 0, 0.2215], ["Zr", "3a", 0, 0, 0.7154], ["O", "9b", 0.0991, 0.3549, 0.7763], ["O", "9b", 0.0974, 0.7345, 0.2766]], "relaxed_in": "r²SCAN", "starting_structure": "a calculated one from the Alexandria database"}, "values": {"host_band_gap_eV": 4.26, "stable_charges": [1, 0, -1], "transition_levels": [{"charges": "+1/0", "above_valence_band_eV": 3.29, "below_conduction_band_eV": 0.97, "kind": "electron localised at the defect"}, {"charges": "0/-1", "above_valence_band_eV": 3.41, "below_conduction_band_eV": 0.85}], "formation_energy_with_fermi_level_at_valence_band_top_eV": {"+1": -1.89, "0": 1.41, "-1": 4.81}, "formation_energy_with_fermi_level_in_mid_gap_eV": 0.24, "growth_for_these_energies": {"favours_the_defect": "most", "chemical_potentials_from_elements_at_0_K_eV": {"Al": -5.29, "Zn": -1.13}, "in_equilibrium_with": ["the phases into which the crystal would decompose, in its place", "elemental Bi", "solid Bi₂O₃ from the Materials Project", "solid ZnO from the Materials Project", "solid ZnAl₂O₄ from the Materials Project"]}, "unpaired_electrons": {"+1": 0, "0": 1, "-1": 0}, "capture_of_a_carrier": {"charge_before": 0, "captures": "hole", "zero_phonon_line_eV": 3.29, "relaxation_energy_eV": 1.55, "mean_phonon_energy_meV": 30, "huang_rhys_factor": 51.5, "classical_barrier_to_nonradiative_capture_eV": 0.49, "emission_peak_if_radiative_eV": 1.75, "emission_width_at_300_K_eV": 0.7}}, "ground_state": {"method": "r²SCAN", "program": "our DFT code", "energy_above_hull_meV_per_atom": 74, "magnetic_order": "none"}, "notes_on_the_results": {"notes": ["Aligned by the mean electrostatic potential, HSE06's valence-band top lies 0.63 eV below r²SCAN's, and its conduction-band bottom 0.19 eV above r²SCAN's, whose gap is 3.45 eV with the supercell's settings. These values leave out spin–orbit coupling, which narrows the ground state's gap by 0.44 eV. Unless it is said below, a deep level stays put while those edges move, so its depth changes by that edge's shift.", "The formation energies and levels are from single points in our DFT code with r²SCAN, at the same k-point, on the structures that VASP relaxed: the perfect cell's and the defect's at charges of +1, 0 and −1, and also as the trapped electron distorts it. The elements' energies are our DFT code's too, as the chemical potentials are. The structures, the spins, the orbitals that decide which states count and the relaxation that follows a capture are VASP's. So are r²SCAN's own gap and band edges above, and the energy by which the perfect crystal traps a carrier, which therefore compares only roughly with the energies here.", "At the level (+1/0) the electron is localised on a single Bi (one with 6 O neighbours). Its energy is taken from the orbital that it fills, in the distorted cell with that orbital empty, since r²SCAN would spread it out, and moves with the conduction-band bottom from r²SCAN to HSE06.", "At a charge of +1, it has 6 O at 1.92 to 2.05 Å, where Zn had 6 O at 2.04 to 2.29 Å. At a charge of −1, it has 6 O at 1.95 to 2.00 Å, where Zn had 6 O at 2.04 to 2.29 Å, and one Bi atom has moved 0.9 Å away from the defect's site. At a charge of 0 the defect has the localised electron. 57% of its orbital is on one Bi. The Bi's 6 bonds to O, of 2.34 to 2.46 Å, change by between −0.12 and +0.75 Å. The Bi moves 0.74 Å relative to those neighbours.", "These energies put the crystal 74 meV per atom above its competing phases of other formulas, so it is taken as level with them, which narrows the chemical potentials' range or fixes them.", "At a charge of 0 the defect can capture a hole from the valence-band top, which frees 3.29 eV. The atoms then move, by 10.3 amu^½ Å in mass-weighted distance, and give 1.55 eV to phonons, so the emission peaks at 1.75 eV. Of that relaxation, 0.28 eV is the correction for the cell's size, mostly for the ions' polarisation beyond it. The motion and its forces are only those within the cell. By the forces that set off that motion, the phonons' mean energy is 30 meV, and so the Huang–Rhys factor is 51. That makes the band 0.51 eV wide at half its height in the cold, and 0.70 eV at 300 K. The two states' parabolas cross 0.49 eV up, which is the classical barrier to capture without light. Any error in HSE06's gap passes into these energies. Stiff modes rule the phonons' mean energy, so the Huang–Rhys factor is a lower bound. The hole is taken from its band's edge, though by this method it first traps itself in this crystal, by 0.51 eV, which would lower the zero-phonon line by as much. In our tests in GaN, this method's emission peaks were 0.15 to 0.9 eV too low.", "By this method an electron also traps itself in the perfect crystal, by 0.66 eV, so no more than the rest of its depth binds it to the defect.", "O₂ is taken as no richer than at 1000 K and 1 bar, and all else is at 0 K. With the Fermi level less than 1.89 eV above the valence-band top its energy is below zero, so it would form until it had pushed the Fermi level back. No growth is in equilibrium with so unstable a crystal. Its own atoms' chemical potentials are on average 0.07 eV higher than those that are used, and one element's may be many times that, which would shift the formation energies, but not the levels.", "The charge 0 is stable by only 0.06 eV, which is within this method's error, so it may not be stable at all. Only the nearest neighbours are listed, so longer bonds may be left out. In such a compound of Bi, HSE06's gap may be too wide as well as too narrow, and the levels' depths err with it. The edges' error also passes into the formation energies of charged states, and of those with a shallow or localised carrier.", "The remaining notes are on the crystal's structure and ground state.", "Without spin–orbit coupling, a wide gap in r²SCAN of an oxide of Bi is typically within about 10% of the measured edge of absorption."]}, "run_times": {"this_property": ["Our DFT code, r²SCAN single point (10 atoms, 4×4×4 k-mesh): 6 s on 4 vCPUs (AMD EPYC).", "Our DFT code, HSE06 single point with band energies (10 atoms, 50 k-points, bands at 2 k-points): 28 s on 16 vCPUs (Intel Xeon).", "Our DFT code, r²SCAN single point with band energies (10 atoms, 5×5×5 k-mesh, bands at 4 k-points): 9 s on 4 vCPUs (AMD EPYC).", "Our DFT code, r²SCAN DFPT Γ-point phonons, permittivity and Born charges with their ground state (10 atoms, 4×4×4 k-mesh, further k-points of its own for the field's response): 21 s on 16 vCPUs (AMD EPYC).", "pydefect, finite-size charge corrections, 18 runs: 2 to 3 s each on 4 vCPUs (AMD EPYC), summing to 43 s.", "Our DFT code, r²SCAN single point, 5 runs (60 atoms, 1 k-point): from 27 s to 71 s (spin-polarised) on 4 vCPUs (Intel Xeon), summing to 3.6 min.", "Our DFT code, r²SCAN single point with band energies (10 atoms, 5×5×5 k-mesh, bands at 16 k-points): 24 s on 4 vCPUs (Intel Xeon).", "Its runs, timed or not, include those on the perfect crystal, and any on an element, but not those behind its hull of competing phases."]}}